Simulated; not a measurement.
{"formula": "CsHoS2", "space_group": "P6_3/mmc", "property": "refractive index and optical absorption", "method": {"name": "r²SCAN+rVV10 by independent particles, moved to HSE06's gap, without excitons, local fields, phonons or spin–orbit coupling", "program": "our DFT code"}, "notes": ["The 4f electrons of Ho are held in the core, so every transition from or to them is missing, and the real crystal can absorb light below these onsets.", "The onsets share the error of HSE06's gap. In our tests on six semiconductors with 4f electrons in the core, HSE06's gap was narrower than the measured one, mostly an edge of absorption, by 0.35 eV on average and by up to 0.6.", "The remaining notes are on the crystal's structure and ground state.", "Ho is calculated as trivalent, with its 4f electrons held in the core, so their moment and levels are left out. Its PAW file is pslibrary's, regenerated with an added f projector that was set by agreement with VASP.", "The gap in r²SCAN+rVV10 is usually too narrow, but the 4f levels that are left out, above all Pr's and Tb's, can really lie inside a wide gap, and make the real one narrower still."], "values": {"refractive_index_at_long_wavelengths": 2.18, "electronic_permittivity": 4.74, "refractive_index_at_589_nm": 2.27, "refractive_index_at_589_nm_by_polarisation": {"across c": 2.29, "along c": 2.23}, "birefringence_at_long_wavelengths": 0.048, "birefringence_at_589_nm": 0.059, "abbe_number": 16, "onset_of_direct_absorption_at_1_per_μm_eV": 3.78, "onset_above_band_gap_eV": 0.71, "onset_of_direct_absorption_at_10_per_μm_eV": 3.93, "direct_absorption_at_589_nm_per_μm": 0, "efficiency_of_an_ideal_solar_cell_0.5_μm_thick_by_direct_absorption_percent": 0.2}, "structure": {"cell": {"a": 4.032, "c": 15.997}, "sites": [["Cs", "2c", "1/3", "2/3", 0.25], ["Ho", "2a", 0, 0, 0], ["S", "4f", "1/3", "2/3", 0.5913]], "relaxed_in": "r²SCAN+rVV10", "starting_structure": "a calculated one from the Materials Project"}, "ground_state": {"method": "r²SCAN+rVV10", "program": "our DFT code", "energy_above_hull_meV_per_atom": 0, "magnetic_order_without_4f_moments": "none"}, "notes_on_the_results": {"notes": ["Every transition is moved up by 0.65 eV, which makes the least direct gap 3.78 eV, as in HSE06. The band gap in HSE06 is 3.07 eV, and without phonons nothing is absorbed between the two.", "The transition across r²SCAN+rVV10's least direct gap, at M, is allowed: its Kane energy 2|p|²/m is 2.60 eV, as a mean over polarisations (2.3 across c and 3.3 along c). That is summed over the 2 transitions within about 0.03 eV of the lowest.", "Up to 11 eV, the mean ε₂, smoothed, has peaks of 5.0 at 4.8 eV, 8.4 at 7.2 eV and 7.9 at 7.9 eV.", "Sunlight (AM1.5G) offers 1.5 mA/cm² above the band gap of 3.07 eV, of which a film 500 nm thick on a mirror, with no reflection at its front, absorbs 0.1 by direct transitions. With only the radiative loss of a perfect absorber with that gap, a film's efficiency would be 0.2%. With so indirect a gap a real film also absorbs with a phonon's help, as silicon does, and could be far more efficient."], "on_the_method": {"known_error": "We have no test with 4f electrons held in the core, and in our tests on 54 other crystals with direct gaps over 1.2 eV, it missed the refractive index measured below the gap by 3% on average."}}, "run_times": {"this_property": ["Our DFT code, HSE06 single point (8 atoms, 72 k-points): 21 s on 16 vCPUs (AMD EPYC).", "Our DFT code, r²SCAN+rVV10 single point with independent-particle optics, 2 runs (8 atoms, 98 k-points): 14 s (1 k-point for the optics, 28 empty bands) and 1.8 min (51 empty bands) on 4 vCPUs (AMD EPYC).", "Together these used 14 vCPU-minutes."]}}